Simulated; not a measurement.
{"formula": "Ba2PdAs2", "space_group": "C2/m", "property": "orbital make-up of the electronic states", "method": {"name": "r²SCAN+rVV10, with Löwdin's projections of the states", "program": "our DFT code", "known_error": "In our tests on 61 crystals, our DFT code and VASP agreed within 0.05 eV on a centre and 1 point on a share nine times in ten, but another choice of orbitals often changes a share by 10 to 60% of itself, and typically moves a centre by 0.1 eV, or by 0.3 for an early metal's d and 0.7 for a metal's p."}, "notes": ["Our DFT code projects the states on free atoms' orbitals, made orthogonal by Löwdin's method, and our own script averages over energy, so counts and shares are approximate.", "A shell's centre is the mean energy of the middle 80% of its filled states, over all its element's atoms, and its marks are the means around their 10% and 90% points. Its count includes its share of the bonds, so a formally empty shell has one too.", "Energies are from the Fermi level, and states are counted down to −12 eV, or −17 for Ba 5p, As 4s and As 4p. A shell may have gaps between its marks, so its centre is a mean and needn't be a level. Weight in a distant band can pull a mark far out, and the centre too.", "Densities of states are of both spins, and are converged to about 5%, except beside narrow peaks and in dips. Those at the Fermi level are averaged over about 0.1 eV, so beside a steep edge they take in its tail.", "The rest of the states lies in shells that aren't named, such as most elements' outer s, or in no orbital, as between the atoms. Most metals' empty p shells aren't projected on, so their neighbours' counts and shares take in part of that weight.", "The empty d shell of Ba is projected on for the shares, and not for the counts.", "The d shell of Ba is wide enough to take in part of the neighbours' states, so its weight at the Fermi level can be too high.", "These states are calculated without spin–orbit coupling, which would split Ba 5p."], "structure": {"cell": {"a": 12.062, "b": 4.306, "c": 11.644, "beta": 109.15}, "sites": [["Ba", "4i", 0.0838, 0, 0.4012], ["Ba", "4i", 0.3031, 0, 0.8611], ["Pd", "4i", 0.4274, 0, 0.1818], ["As", "4i", 0.0395, 0, 0.9119], ["As", "4i", 0.3453, 0, 0.3532]], "relaxed_in": "r²SCAN+rVV10", "starting_structure": "a calculated one from the Alexandria database"}, "values": {"filled_shells": {"Ba 5p": {"electrons_per_atom": 6.0, "centre_eV": -13.22, "lower_mark_eV": -13.8, "upper_mark_eV": -12.4}, "Pd 4d": {"electrons_per_atom": 9.4, "centre_eV": -2.76, "lower_mark_eV": -3.9, "upper_mark_eV": -1.2}, "As 4s": {"electrons_per_atom": 1.8, "centre_eV": -10.01, "lower_mark_eV": -12.3, "upper_mark_eV": -7.5}, "As 4p": {"electrons_per_atom": 4.3, "centre_eV": -1.94, "lower_mark_eV": -4.7, "upper_mark_eV": -0.4}}, "states_at_the_fermi_level_per_eV_per_atom": 0.47, "mean_states_per_eV_per_atom_in_ranges_from_the_fermi_level": {"−1.5 to 0 eV": 0.89, "−0.3 to 0 eV": 0.71, "0 to 0.3 eV": 0.29, "0 to 1.5 eV": 0.23}, "shares_at_the_fermi_level_percent": {"As 4p": 52, "Pd 4d": 22, "Ba 5d": 20, "As 4s": 1, "the rest": 5}, "states_at_the_fermi_level_per_eV_per_atom_of_its_element": {"Ba 5d": 0.23, "Pd 4d": 0.52, "As 4s": 0.013, "As 4p": 0.62}}, "ground_state": {"method": "r²SCAN+rVV10", "program": "our DFT code", "energy_above_hull_meV_per_atom": 32, "magnetic_order": "none"}, "notes_on_the_results": {"notes": ["Within 1.5 eV of the Fermi level the density of states, per eV and atom and averaged over about 0.1 eV, is highest (1.19) at −1.25 eV. It stays above half of that from −1.58 to −0.03 eV, which reaches beyond those 1.5 eV. Within 1.5 eV of the Fermi level it is lowest (0.070) at +0.80 eV."]}, "run_times": {"this_property": ["Our DFT code, r²SCAN+rVV10 single point with density of states, 2 runs (10 atoms, 9×9×9 k-mesh, 17×17×17 k-mesh for the density of states): 3.0 to 3.1 min each on 16 vCPUs (AMD EPYC).", "Of these, the runs added for the analysis of the shells (methods run: r²SCAN+rVV10) used 50 vCPU-minutes.", "Of these, the runs added for the analysis of the Fermi level (methods run: r²SCAN+rVV10) used 48 vCPU-minutes.", "A calculation may also rest on runs that weren't added for it."]}}